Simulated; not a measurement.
{"formula": "InTa4S8", "space_group": "P6_3/mmc", "property": "relaxed structure and formation energy", "method": {"name": "r²SCAN", "program": "dft", "known_error": "On compounds other than oxides and halides in our tests, it missed measured formation enthalpies by 0.06 eV per atom and volumes by 1.6% on average. Its competing phases and elements may have used any of our builds. Put on one zero, their energies agreed within 0.13 meV per atom in nine of ten, but about one magnetic run in fifty ended in another state."}, "notes": ["A learned potential took the relaxation's first steps, and DFT finished it. No distortion of lower symmetry was looked for, except any that an order of spins or orbitals brings, so the crystal may be unstable against one.", "The values with spin–orbit coupling rest on a further run, with no atom moved. All the others leave it out.", "The hull is built from a list of measured and predicted phases of these elements, in the same method. Most of those were relaxed by a learned potential and then loosely by DFT, which in a few left the potential's cell as it was.", "In our tests the cohesive energies of 22 transition metals missed by 0.4 eV per atom on average, and a compound carries its elements' errors in proportion.", "The states at the Fermi level are averaged over about 0.1 eV.", "A label such as Ta1 counts that element's sites, in the structure's order.", "The formation energy is relative to tetragonal In, bcc Ta and orthorhombic S₈.", "Our list of phases has no other structure of this formula, so none was compared."], "structure": {"cell": {"a": 6.68, "c": 15.958}, "sites": [["In", "2a", 0, 0, 0], ["Ta", "2b", 0, 0, 0.25], ["Ta", "6h", 0.4942, 0.9884, 0.25], ["S", "4f", "1/3", "2/3", 0.15], ["S", "12k", 0.1675, 0.335, 0.6539]], "relaxed_in": "r²SCAN", "before_relaxation": {"source": "a guess, made by putting other elements into another crystal's structure, and relaxing or resizing it with learned potentials", "space_group": "P6_3/mmc", "cell": {"a": 6.715, "c": 15.74}, "sites": [["In", "2a", 0, 0, 0], ["Ta", "2b", 0, 0, 0.25], ["Ta", "6h", 0.4974, 0.9948, 0.25], ["S", "4f", "1/3", "2/3", 0.151], ["S", "12k", 0.1661, 0.3322, 0.6523]]}}, "values": {"formation_energy_eV_per_atom": -1.161, "energy_above_hull_meV_per_atom": 1, "cohesive_energy_eV_per_atom": 5.61, "band_gap_eV": 0.0, "states_at_fermi_level_per_eV_per_atom": 0.39, "unenhanced_sommerfeld_coefficient_mJ_per_K2_per_mol_of_atoms": 0.91, "density_g_per_cm3": 5.9, "volume_Å3_per_atom": 23.72, "magnetic_order": "none", "formation_energy_with_spin_orbit_eV_per_atom": -1.156, "band_gap_with_spin_orbit_eV": 0.0, "states_at_fermi_level_with_spin_orbit_per_eV_per_atom": 0.39, "dimensions_of_bonding": 3, "is_polar": false, "nearest_neighbours_Å": {"Ta–S": 2.45, "In–S": 3.13}, "neighbours": {"In": "6 S at 3.13 Å", "Ta1": "6 S at 2.47 Å and 6 Ta at 3.34 Å [TaS₆ trigonal prism]", "Ta2": "6 S (2 at 2.45 and 4 at 2.49 Å) and 6 Ta (2 at 3.22, 2 at 3.34 and 2 at 3.46 Å) [TaS₆ trigonal prism]", "S1": "3 Ta at 2.45 Å", "S2": "3 Ta (1 at 2.47 and 2 at 2.49 Å) and 1 In at 3.13 Å"}, "shortest_distances_of_other_pairs_Å": {"In–Ta": 3.99}, "lowest_mixture_of_other_formulas": [{"formula": "InTa3S6", "space_group": "P6_3/mcm", "share_of_atoms": 0.661, "formation_energy_eV_per_atom": -1.148, "structure_is_by_analogy": true}, {"formula": "Ta27S50", "space_group": "P1", "share_of_atoms": 0.312, "formation_energy_eV_per_atom": -1.228, "structure_is_from": "the Materials Project"}, {"formula": "In2S3", "space_group": "I4_1/amd", "share_of_atoms": 0.027, "formation_energy_eV_per_atom": -0.767, "structure_is_from": "the Materials Project"}], "energy_above_that_mixture_meV_per_atom": 1}, "notes_on_the_results": {"notes": ["Through its 6 S, In shares faces with 2 Ta, and corners with 12 Ta. Through its 6 S, Ta1 shares faces with 2 In, and edges with 6 Ta. Through its 6 S, Ta2 shares edges with 6 Ta, and corners with 4 In.", "The relaxed crystal is itself among the listed phases, one built by analogy with a form of MnTa₄S₈.", "No lower state came from starting with parallel or opposed spins."]}, "run_times": {"relaxation_and_ground_state": ["The learned potential PET-MAD, first guess at the structure, which DFT may not use (26 atoms): 9 s on 4 vCPUs (Intel Xeon).", "r²SCAN single point, 2 runs (26 atoms): 19 s (81 k-points, light settings) and 45 s (32 k-points, spin-polarised) on 4 vCPUs (AMD EPYC).", "r²SCAN single point, 11 runs (light settings): from 7 s (26 atoms, 108 k-points) to 42 s (52 atoms, 54 k-points, spin-polarised) on 16 vCPUs (AMD EPYC), summing to 4.0 min.", "r²SCAN relaxation, 2 runs (26 atoms): 18 s (108 k-points, 7 steps) and 30 s (256 k-points, 5 steps) on 16 vCPUs (AMD EPYC).", "r²SCAN single point with band energies (26 atoms, 108 k-points, bands at 60 k-points): 23 s on 16 vCPUs (AMD EPYC).", "r²SCAN single point with density of states (26 atoms, 50 k-points, 400-point k-mesh for the density of states): 17 s on 16 vCPUs (AMD EPYC).", "r²SCAN+SOC single point with density of states (26 atoms, 50 k-points, 400-point k-mesh for the density of states): 46 s on 16 vCPUs (AMD EPYC).", "Together these used 1.7 vCPU-hours."]}}